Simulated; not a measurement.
{"formula": "BaPt4As6", "space_group": "C2/c", "property": "large polarons", "method": {"name": "r²SCAN, by Fröhlich's model and Feynman's solution of it, from the band masses, the Born charges and the vibrations at Γ", "program": "dft", "known_error": "In our tests on six simple semiconductors and halides, the electrons' coupling lay within 20% of the value that follows from measurements in five (listed by Devreese, arXiv:cond-mat/0004497) and was half of it in CuCl (whose measured phonon we took from memory), and holes, edges of d or f bands and compounds of Pb, Bi or Po weren't tested."}, "notes": ["Spin–orbit coupling is left out. Where an edge is made of the levels of Pt or As, other than s levels, it can change that carrier's mass severalfold, and the other values change with the mass.", "Masses are in electron masses, at the polar phonons' energy from each band edge, and α is the Fröhlich coupling. The model leaves out short-range forces, which can trap a carrier whatever its α.", "Here k is in the reciprocal vectors of the cell that is given."], "caution": "Some of these results are doubtful; see the notes after them.", "structure": {"cell": {"a": 8.756, "b": 8.383, "c": 12.067, "beta": 90.7}, "sites": [["Ba", "4e", 0, 0.1029, 0.25], ["Pt", "4a", 0, 0, 0], ["Pt", "4b", 0, 0.5, 0], ["Pt", "8f", 0.2144, 0.2071, 0.7503], ["As", "8f", 0.1143, 0.4787, 0.6916], ["As", "8f", 0.1319, 0.2461, 0.9458], ["As", "8f", 0.2496, 0.3722, 0.4447]], "relaxed_in": "r²SCAN", "starting_structure": "a calculated one from the Materials Project"}, "values": {"electron_frohlich_coupling": 0.148, "electron_polaron_binding_meV": 2.7, "electron_polaron_mass_m_e": 0.27, "hole_frohlich_coupling": 0.166, "hole_polaron_binding_meV": 3.0, "hole_polaron_mass_m_e": 0.36, "mean_longitudinal_polar_phonon_meV": 18}, "ground_state": {"method": "r²SCAN", "program": "dft", "energy_above_hull_meV_per_atom": 0, "magnetic_order": "none"}, "notes_on_the_results": {"notes": ["ε∞ is 19.92 and ε₀ is 24.8, and 1/ε∞ − 1/ε₀, as a mean over directions, is 0.00983. The longitudinal polar modes that screen most lie between 7 and 30 meV. One mean stands for them only roughly.", "Electrons, at a point near k = (0.55, 0, 0.02): the conductivity mass is 0.26, and α uses ⟨√m⟩² = 0.30. Summed over the polar modes, α is 0.15, and with a mean phonon of 18 meV the length √(ħ/2mω) is 26.6 Å. The polaron is bound by 2.7 meV, and its mass is 0.27. With the band's anisotropy, the coupling is taken to add to the polaron's mass as α = 0.18 would in a round band. By direction and band, the masses run from about 0.13 to 0.74 or more, so one mass stands for them only roughly.", "Holes, at a point near k = (0.73, 0, −0.05): the conductivity mass is 0.35, and α uses ⟨√m⟩² = 0.35. Summed over the polar modes, α is 0.17, and with a mean phonon of 18 meV the length √(ħ/2mω) is 24.6 Å. The polaron is bound by 3.0 meV, and its mass is 0.36. Another valley at a point near k = (0.35, 0.37, −0.14), 0.08 eV further from the gap, is left out.", "With so narrow a calculated gap, ε∞ and a light band's mass can be far off, and the polarons' values with them.", "The remaining notes are on the crystal's structure and ground state.", "In r²SCAN, a gap as narrow as this crystal's is often half the real one, or less."]}, "run_times": {"this_property": ["r²SCAN DFPT Γ-point phonons, permittivity and Born charges with their ground state (22 atoms, 96 k-points, further k-points of its own for the field's response): 8.5 min on 16 vCPUs (Intel Xeon).", "r²SCAN single point with band energies, 6 runs (22 atoms, 75 k-points): from 10 s (bands at 15 k-points) to 2.0 min (bands at 196 k-points) on 16 vCPUs, summing to 5.0 min.", "Together these used 3.6 vCPU-hours."]}}